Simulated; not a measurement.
{"property": "hyperfine couplings of a paramagnetic defect, as ESR and ENDOR would see them", "host": "wurtzite GaN", "formula": "GaN", "defect": "B on a site of Ga next to In on a site of Ga", "symbol": "B_Ga–In_Ga", "charge": 1, "spin_S": "1/2", "method": "Every coupling is calculated by DFT, and not measured, in the plane-wave PAW program VASP 6.6.1 (a patched build), with the tensors as in Szász, Hornos, Marsman and Gali (Phys. Rev. B 88, 075202). Each is under its method's name: the screened hybrid HSE06; DD-PBE0, an unscreened hybrid with a share of 1/ε∞ = 0.184 of exact exchange (with ε∞ from r²SCAN in our DFT code); the meta-GGA r²SCAN; or the GGA PBEsol. With less exact exchange a trapped carrier tends to spread further. The cell has 156 sites, on r²SCAN's lattice from our DFT code, with the Γ point alone, a cutoff of 405 eV and the PAW files B, Ga_d_GW, In_d and N. The starting structure and the spin came from an earlier search over sites, shapes and spins, in r²SCAN and HSE06 in our DFT code. HSE06 relaxed it at that spin, aiming at forces under 0.05 eV/Å. Each method was then made self-consistent at that one structure and spin, from HSE06's orbitals. To show the one k-point's error, which is probably smaller in the hybrids, PBEsol was also run on a 2×2×2 Monkhorst–Pack mesh. The contact term includes VASP's perturbative term for the core's polarisation at B and N, which VASP finds with a GGA's potential in every method. It leaves out the frozen core's polarisation at Ga and In. The calculation is scalar-relativistic, with no spin–orbit coupling, and so has no g shift and no orbital term. It has no vibrations either. Nuclear spins, moments and abundances are from EasySpin's table, after Stone (IAEA INDC(NDS)-0658 and 0650).", "lab_check": "For nuclei other than transition-metal guests' own, the method passed its check against 73 measured couplings of 45 centres: HSE06's median error in a coupling's size was 7%, with 65 within 30%. DD-PBE0's was 7%, r²SCAN's 10% and PBEsol's 19%. HSE06's median error in 16 measured quadrupole couplings' sizes was 8%, and 58 of 71 centres had the point group of their source's model. Signs weren't checked, and many of the measured values were read from abstracts or from others' tables. Another 8 measured centres have no finished calculation.", "known_error": "In tests in HSE06 on a few centres, the largest coupling of the atom with the most spin changed by up to 7% in a cell twice as large (5 centres, in SiC, AlN, Si₃N₄ and HfO₂), by up to 3% with a higher cutoff and finer grids (9 centres), and by under 1% when relaxed further (10). In the first two of those tests, weaker couplings changed by up to 11% and 6%. All of those were at the Γ point. For five more centres in smaller cells of InGaZnO₄, In₂O₃ and ZnO, three of them at a mean-value point, the higher cutoff and finer grids changed none by over 4%. In narrower gaps the spin reaches further, and the errors are larger: for Se⁺ in Si, in PBEsol, 512 sites on a mesh changed the nearest Si's coupling by about 20%, and a weaker one by over a factor of two. Each PAW file was tested on a few small radicals or free ions, against all-electron X2C in PySCF in the same functional, with the coupling's operator by our own code. Each isotope below has VASP's error in a for the worst test with s-like spin, and for the worst with pure p or d spin, whose a comes from polarisation alone, where there was such a test. Those errors are percentages of the all-electron HSE06 value, and a positive one lies on the side away from zero. With p or d spin, much of r²SCAN's and PBEsol's difference from HSE06 in a is this error in the core's treatment, so b and the atoms' spins compare the functionals more fairly. The field gradients weren't tested in that way. Quadrupole couplings of B, Zn, Ga, Ge and In may be somewhat off. Searching 61 defects again, with three times the random moves, found a lower state at 7 of their 183 stable charges (4%).", "definitions": "Couplings are for H = S·A·I, with the state's whole spin S, and include the sign of the isotope's magnetic moment. The isotropic part a is the contact term. The axial part b is half of the dipolar principal value of largest size, so an axial tensor has a + 2b along its axis and a − b across it. At g = 2, 28.0 MHz splits a line by 1 mT. Vzz is the electric field gradient's principal value of largest size, and η is |Vxx − Vyy|/|Vzz|. In the methods other than HSE06, b and Vzz are from the principal values whose axes lie nearest to HSE06's. An atom's spin is the net spin, in electrons, of all the space that is nearer to it than to any other atom, so a vacancy's is shared among its neighbours. The parts by angular momentum are those within its PAW sphere, which misses much of a diffuse orbital and can take in some of a neighbour's. Places are in Å from the defect's middle. They and the axes are in the Cartesian frame of the primitive cell below. A small v is a vacancy.", "structure_in_HSE06": {"in_words": "One B lies 0.53 Å from a 4-fold site of Ga, with 3 N at 1.51 to 1.54 Å. One In lies on a 4-fold site of Ga, with 4 N at 2.09 to 2.16 Å. Those two atoms are 3.19 Å apart.", "atoms_as_element_x_y_z_spin": ["B 1.57 -0.01 -0.25 0.00", "In -1.57 0.01 0.26 0.00", "N 0.31 -0.82 -0.39 0.01", "N 2.89 -0.75 -0.35 0.01", "N 1.53 1.53 -0.34 0.01", "N -1.67 1.98 -0.42 0.00", "N -1.67 0.01 2.36 0.00", "N -3.33 -0.96 -0.41 0.00", "N 1.51 0.01 2.52 0.82"]}, "spin_on_all_atoms_by_element": {"HSE06": {"B": 0.0, "Ga": -0.01, "In": 0.0, "N": 1.01}, "DD-PBE0": {"B": 0.0, "Ga": -0.01, "In": 0.0, "N": 1.01}, "r²SCAN": {"B": 0.0, "Ga": -0.02, "In": 0.0, "N": 1.02}, "PBEsol": {"B": 0.0, "Ga": 0.0, "In": 0.0, "N": 1.0}, "PBEsol on the mesh": {"B": 0.0, "Ga": 0.01, "In": 0.0, "N": 0.99}}, "isotopes": {"¹¹⁵In": {"I": "9/2", "γ/2π_MHz/T": 9.386, "Q_barn": 0.77, "natural_abundance_percent": 95.71, "tests_on_radicals": {"with s-like spin": {"all_electron_a_in_HSE06_MHz": 3007, "VASP's_error_percent": {"HSE06": -3, "r²SCAN": 0, "PBEsol": 1}}, "with pure p spin": {"all_electron_a_in_HSE06_MHz": -489, "VASP's_error_percent": {"HSE06": -3, "r²SCAN": 2, "PBEsol": -2}}, "VASP's_error_in_b_in_HSE06_percent": 0}}, "¹¹B": {"I": "3/2", "γ/2π_MHz/T": 13.663, "Q_barn": 0.04059, "natural_abundance_percent": 80.1, "tests_on_radicals": {"with s-like spin": {"all_electron_a_in_HSE06_MHz": 375, "VASP's_error_percent": {"HSE06": 1, "r²SCAN": 2, "PBEsol": 4}}, "with pure p spin": {"all_electron_a_in_HSE06_MHz": -22.0, "VASP's_error_percent": {"HSE06": 99, "r²SCAN": -81, "PBEsol": 5}}, "VASP's_error_in_b_in_HSE06_percent": 2}}, "¹⁴N": {"I": "1", "γ/2π_MHz/T": 3.078, "Q_barn": 0.02044, "natural_abundance_percent": 99.632, "tests_on_radicals": {"with s-like spin": {"all_electron_a_in_HSE06_MHz": 127, "VASP's_error_percent": {"HSE06": 2, "r²SCAN": 13, "PBEsol": 5}}, "with pure p spin": {"all_electron_a_in_HSE06_MHz": 26.2, "VASP's_error_percent": {"HSE06": 6, "r²SCAN": 67, "PBEsol": 22}}, "VASP's_error_in_b_in_HSE06_percent": 3}}, "⁶⁹Ga": {"I": "3/2", "γ/2π_MHz/T": 10.248, "Q_barn": 0.171, "natural_abundance_percent": 60.108, "tests_on_radicals": {"with s-like spin": {"all_electron_a_in_HSE06_MHz": 1783, "VASP's_error_percent": {"HSE06": -1, "r²SCAN": -3, "PBEsol": 0}}, "with pure p spin": {"all_electron_a_in_HSE06_MHz": -310, "VASP's_error_percent": {"HSE06": 22, "r²SCAN": 31, "PBEsol": 5}}, "VASP's_error_in_b_in_HSE06_percent": -2}}}, "about_the_shells": "No symmetry was imposed on the runs. The approximate point group has those of the crystal's operations that keep the nearby atoms within 0.07 Å (0.2 Å in a flexible network, if its bonds match), and the main spins and their couplings within 15%, in HSE06 or on a mesh if one was run. Spins and tensors are averaged over it, since the supercell and its k-point often have less symmetry than the defect. Where they split like nuclei by more than that, the group found is too low. A shell is the nuclei of one element that lie about as far from the defect's middle and whose principal values match within about 5% of the largest, by symmetry or by chance. Its values are their mean, and its place, neighbours and axis are those of one of them. Only the defect's own atoms, those with the most spin and the most strongly coupled are given, and none that lies nearly as close to the defect's image in the next cell. The values are for one frozen structure, whose spin can be gathered on fewer atoms than ESR finds. A real centre that hops or tunnels between like distortions shows their average, and one on another of the host's sites may differ.", "approximate_point_group": "C1", "shells": [{"nucleus": "¹¹⁵In", "count": 1, "role": "the defect's own", "place_Å": "-1.57 0.01 0.26", "from_the_nearest_atom_with_the_most_spin_Å": 3.83, "neighbours": "4 N at 2.09 to 2.16 Å", "spin_on_each_atom": {"HSE06": 0.0, "DD-PBE0": 0.0, "r²SCAN": 0.0, "PBEsol": 0.0, "PBEsol on the mesh": 0.0}, "isotropic_a_MHz": {"HSE06": -2.89, "DD-PBE0": -3.13, "r²SCAN": -3.92, "PBEsol": -6.22, "PBEsol on the mesh": -5.97}, "axial_b_MHz": {"HSE06": 0.33, "DD-PBE0": 0.31, "r²SCAN": 0.31, "PBEsol": -0.02, "PBEsol on the mesh": 0.21}, "principal_values_in_HSE06_MHz": [-3.34, -3.1, -2.22], "axis_of_b_in_HSE06": "0.78 -0.03 0.62", "quadrupole_coupling_eQVzz/h_MHz": {"HSE06": 89.0, "DD-PBE0": 88.3, "r²SCAN": 85.2, "PBEsol": 84.5, "PBEsol on the mesh": 84.6}, "η_in_HSE06": 0.61}, {"nucleus": "¹¹B", "count": 1, "role": "the defect's own", "place_Å": "1.57 -0.01 -0.26", "from_the_nearest_atom_with_the_most_spin_Å": 2.78, "neighbours": "3 N at 1.51 to 1.54 Å", "spin_on_each_atom": {"HSE06": 0.0, "DD-PBE0": 0.0, "r²SCAN": -0.003, "PBEsol": 0.0, "PBEsol on the mesh": 0.001}, "spin_in_its_sphere_in_HSE06": {"p": -0.005}, "isotropic_a_MHz": {"HSE06": -0.08, "DD-PBE0": 0.12, "r²SCAN": -0.22, "PBEsol": 0.91, "PBEsol on the mesh": 0.82}, "core's_part_of_a_in_HSE06_MHz": 0.85, "axial_b_MHz": {"HSE06": 0.68, "DD-PBE0": 0.61, "r²SCAN": 0.47, "PBEsol": 0.41, "PBEsol on the mesh": 0.51}, "principal_values_in_HSE06_MHz": [1.27, -0.77, -0.75], "axis_of_b_in_HSE06": "-0.04 0.01 1.00", "quadrupole_coupling_eQVzz/h_MHz": {"HSE06": 3.71, "DD-PBE0": 3.66, "r²SCAN": 3.67, "PBEsol": 3.4, "PBEsol on the mesh": 3.42}, "η_in_HSE06": 0.04}, {"nucleus": "¹⁴N", "count": 1, "role": "the one with the most spin in HSE06", "place_Å": "1.51 0.01 2.52", "neighbours": "3 Ga at 1.93 Å", "spin_on_each_atom": {"HSE06": 0.819, "DD-PBE0": 0.792, "r²SCAN": 0.769, "PBEsol": 0.601, "PBEsol on the mesh": 0.642}, "spin_in_its_sphere_in_HSE06": {"s": 0.022, "p": 0.525}, "isotropic_a_MHz": {"HSE06": 31.5, "DD-PBE0": 28.6, "r²SCAN": 54.7, "PBEsol": 19.6, "PBEsol on the mesh": 20.6}, "core's_part_of_a_in_HSE06_MHz": -38.1, "axial_b_MHz": {"HSE06": 37.5, "DD-PBE0": 36.6, "r²SCAN": 35.9, "PBEsol": 27.4, "PBEsol on the mesh": 29.3}, "principal_values_in_HSE06_MHz": [107, -6.0, -5.98], "axis_of_b_in_HSE06": "0.02 0.01 1.00", "quadrupole_coupling_eQVzz/h_MHz": {"HSE06": 4.55, "DD-PBE0": 4.36, "r²SCAN": 4.09, "PBEsol": 2.76, "PBEsol on the mesh": 3.12}, "η_in_HSE06": 0.01}, {"nucleus": "⁶⁹Ga", "count": 1, "place_Å": "3.15 -0.93 2.90", "from_the_nearest_atom_with_the_most_spin_Å": 1.93, "neighbours": "4 N at 1.93 to 1.95 Å", "spin_on_each_atom": {"HSE06": -0.005, "DD-PBE0": -0.004, "r²SCAN": -0.006, "PBEsol": -0.001, "PBEsol on the mesh": -0.001}, "spin_in_its_sphere_in_HSE06": {"s": -0.006, "p": -0.011, "d": 0.009}, "isotropic_a_MHz": {"HSE06": -98.8, "DD-PBE0": -94.9, "r²SCAN": -101, "PBEsol": -77.5, "PBEsol on the mesh": -80.0}, "axial_b_MHz": {"HSE06": -0.62, "DD-PBE0": -0.82, "r²SCAN": -0.46, "PBEsol": -1.47, "PBEsol on the mesh": -1.58}, "principal_values_in_HSE06_MHz": [-100, -98.5, -97.9], "axis_of_b_in_HSE06": "0.53 0.85 0.00", "quadrupole_coupling_eQVzz/h_MHz": {"HSE06": 13.2, "DD-PBE0": 13.0, "r²SCAN": 12.5, "PBEsol": 11.5, "PBEsol on the mesh": 11.9}, "η_in_HSE06": 0.04}, {"nucleus": "⁶⁹Ga", "count": 1, "place_Å": "1.51 1.90 2.90", "from_the_nearest_atom_with_the_most_spin_Å": 1.93, "neighbours": "4 N at 1.93 to 1.95 Å", "spin_on_each_atom": {"HSE06": -0.005, "DD-PBE0": -0.004, "r²SCAN": -0.006, "PBEsol": -0.001, "PBEsol on the mesh": -0.001}, "spin_in_its_sphere_in_HSE06": {"s": -0.006, "p": -0.011, "d": 0.009}, "isotropic_a_MHz": {"HSE06": -98.5, "DD-PBE0": -94.6, "r²SCAN": -101, "PBEsol": -77.4, "PBEsol on the mesh": -80.1}, "axial_b_MHz": {"HSE06": -0.63, "DD-PBE0": -0.83, "r²SCAN": -0.45, "PBEsol": -1.48, "PBEsol on the mesh": -1.55}, "principal_values_in_HSE06_MHz": [-99.8, -98.2, -97.6], "axis_of_b_in_HSE06": "1.00 0.08 0.00", "quadrupole_coupling_eQVzz/h_MHz": {"HSE06": 12.7, "DD-PBE0": 12.5, "r²SCAN": 12.1, "PBEsol": 11.0, "PBEsol on the mesh": 11.5}, "η_in_HSE06": 0.04}, {"nucleus": "⁶⁹Ga", "count": 1, "place_Å": "-0.11 -0.94 2.95", "from_the_nearest_atom_with_the_most_spin_Å": 1.93, "neighbours": "4 N at 1.91 to 1.93 Å", "spin_on_each_atom": {"HSE06": -0.005, "DD-PBE0": -0.004, "r²SCAN": -0.006, "PBEsol": -0.001, "PBEsol on the mesh": -0.001}, "spin_in_its_sphere_in_HSE06": {"s": -0.005, "p": -0.011, "d": 0.009}, "isotropic_a_MHz": {"HSE06": -97.1, "DD-PBE0": -93.3, "r²SCAN": -99.5, "PBEsol": -76.8, "PBEsol on the mesh": -80.0}, "axial_b_MHz": {"HSE06": -0.71, "DD-PBE0": -0.91, "r²SCAN": -0.56, "PBEsol": -1.59, "PBEsol on the mesh": -1.7}, "principal_values_in_HSE06_MHz": [-98.5, -96.8, -95.9], "axis_of_b_in_HSE06": "-0.52 0.85 -0.05", "quadrupole_coupling_eQVzz/h_MHz": {"HSE06": 12.3, "DD-PBE0": 12.0, "r²SCAN": 11.4, "PBEsol": 9.93, "PBEsol on the mesh": 10.4}, "η_in_HSE06": 0.07}, {"nucleus": "¹⁴N", "count": 1, "place_Å": "3.11 -0.91 4.85", "from_the_nearest_atom_with_the_most_spin_Å": 2.97, "neighbours": "4 Ga at 1.95 Å", "spin_on_each_atom": {"HSE06": 0.044, "DD-PBE0": 0.048, "r²SCAN": 0.051, "PBEsol": 0.058, "PBEsol on the mesh": 0.058}, "spin_in_its_sphere_in_HSE06": {"s": 0.002, "p": 0.033}, "isotropic_a_MHz": {"HSE06": 4.44, "DD-PBE0": 4.06, "r²SCAN": 5.3, "PBEsol": 3.31, "PBEsol on the mesh": 3.09}, "core's_part_of_a_in_HSE06_MHz": -2.46, "axial_b_MHz": {"HSE06": 2.56, "DD-PBE0": 2.73, "r²SCAN": 2.92, "PBEsol": 3.09, "PBEsol on the mesh": 3.1}, "principal_values_in_HSE06_MHz": [9.56, 1.9, 1.86], "axis_of_b_in_HSE06": "0.43 -0.24 0.87", "quadrupole_coupling_eQVzz/h_MHz": {"HSE06": 0.23, "DD-PBE0": 0.25, "r²SCAN": 0.27, "PBEsol": 0.31, "PBEsol on the mesh": 0.3}, "η_in_HSE06": 0.2}, {"nucleus": "¹⁴N", "count": 1, "place_Å": "1.52 1.87 4.85", "from_the_nearest_atom_with_the_most_spin_Å": 2.98, "neighbours": "4 Ga at 1.95 Å", "spin_on_each_atom": {"HSE06": 0.043, "DD-PBE0": 0.046, "r²SCAN": 0.05, "PBEsol": 0.057, "PBEsol on the mesh": 0.057}, "spin_in_its_sphere_in_HSE06": {"s": 0.002, "p": 0.032}, "isotropic_a_MHz": {"HSE06": 4.28, "DD-PBE0": 3.9, "r²SCAN": 5.1, "PBEsol": 3.14, "PBEsol on the mesh": 2.91}, "core's_part_of_a_in_HSE06_MHz": -2.4, "axial_b_MHz": {"HSE06": 2.5, "DD-PBE0": 2.67, "r²SCAN": 2.86, "PBEsol": 3.03, "PBEsol on the mesh": 3.01}, "principal_values_in_HSE06_MHz": [9.29, 1.8, 1.76], "axis_of_b_in_HSE06": "0.00 0.49 0.87", "quadrupole_coupling_eQVzz/h_MHz": {"HSE06": 0.21, "DD-PBE0": 0.23, "r²SCAN": 0.24, "PBEsol": 0.3, "PBEsol on the mesh": 0.28}, "η_in_HSE06": 0.44}], "agreement_between_methods": {"about": "Each is against HSE06. The overlap is 1 − Σ|s − s′|/Σ(|s| + |s′|) over all atoms, and is 1 where their spins are the same. The counts and the mean are over the shells above that have a principal value of 5 MHz or more in HSE06, and the mean is of the changes' sizes, in the principal value whose axis lies nearest to that of HSE06's largest.", "DD-PBE0": {"overlap_of_the_atoms'_spins": 0.97, "shells_with_the_same_sign_of_a": "6 of 6", "same_strongest_shell": true, "mean_change_in_the_largest_principal_value_percent": 3}, "r²SCAN": {"overlap_of_the_atoms'_spins": 0.94, "shells_with_the_same_sign_of_a": "6 of 6", "same_strongest_shell": true, "mean_change_in_the_largest_principal_value_percent": 10}, "PBEsol": {"overlap_of_the_atoms'_spins": 0.79, "shells_with_the_same_sign_of_a": "6 of 6", "same_strongest_shell": false, "mean_change_in_the_largest_principal_value_percent": 15}}, "host_crystal": {"space_group": "P6_3mc", "primitive_cell_Å": ["3.1839 0.0000 0.0000", "-1.5920 2.7574 0.0000", "0.0000 0.0000 5.1846"], "supercell_matrix": [[3, -1, 1], [-2, -3, 2], [1, -2, -2]], "nearest_image_Å": 12.6}, "run_times": ["a rough start in PBEsol or PBEsol+U, an HSE06 relaxation, and the couplings in HSE06 and then in the three other methods, and in PBEsol on a mesh, in VASP (156 atoms): 9,046 s on 32 vCPUs (AMD EPYC)."]}